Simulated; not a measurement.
{"formula": "MnPdCuGa", "space_group": "F-43m", "property": "Bader charges", "method": {"name": "r²SCAN, with Bader's analysis of the density", "program": "our DFT code", "known_error": "In our tests on over 100 crystals, our DFT code's and VASP's mean charges of an element differed by 0.01 e in the median, and by about 0.3 e at most, in perchlorates, where our DFT code's match a calculation with all the electrons."}, "notes": ["A Bader charge is not an oxidation state: in a salt it's usually smaller, and in an alloy it also counts how the atoms share the space.", "Our own script averages the atoms' charges, and gives any maximum of the density on a bond between two like atoms of a non-metal or metalloid to those atoms.", "Electrons between the atoms, as in an electride, count as an atom's unless the density has a maximum there.", "The remaining notes are on the crystal's structure and ground state.", "r²SCAN can give a metal moments that are too large, or that the real one lacks, and can choose the wrong order."], "values": {"mean_charges_e": {"Mn": 0.8, "Pd": -0.87, "Cu": -0.19, "Ga": 0.27}, "mean_basin_volumes_Å3": {"Mn": 11.2, "Pd": 17.9, "Cu": 13.2, "Ga": 13.4}}, "structure": {"cell": {"a": 6.06}, "sites": [["Mn", "4a", 0, 0, 0], ["Pd", "4c", 0.25, 0.25, 0.25], ["Cu", "4d", 0.75, 0.75, 0.75], ["Ga", "4b", 0.5, 0.5, 0.5]], "relaxed_in": "r²SCAN", "starting_structure": "a calculated one from the Open Quantum Materials Database"}, "ground_state": {"method": "r²SCAN", "program": "our DFT code", "energy_above_hull_meV_per_atom": 50, "magnetic_order": "ferromagnetic"}, "run_times": {"this_property": ["Our DFT code, r²SCAN single point with Bader charges (4 atoms, 16×16×16 k-mesh, spin-polarised): 83 s on 4 vCPUs (Intel Xeon)."]}}